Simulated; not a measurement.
{"formula": "La8CoRuIr2", "space_group": "P2/m", "property": "Mössbauer parameters", "of": {"nucleus": "99Ru"}, "method": {"name": "r²SCAN", "program": "dft", "known_error": "In our tests its isomer shifts missed 11 measured ones by 0.06 mm/s on average, of a range of 1.9."}, "notes": ["The parameters are for atoms at rest. Velocities are for the γ ray of 89.4 keV. The coupling is eQVzz, for the excited level's tabulated quadrupole moment Q of +231 mb (Stone, IAEA, INDC(NDS)-0833, 2021).", "The isomer shift is against Ru metal, from the density at the nucleus by a straight line that is fitted to the measured shifts of 11 sites. Four of those are complex ions, which we calculated in salts of our own choice. We haven't compared this nucleus's calculated couplings with measured ones.", "Spin–orbit coupling is left out, which can move the gradients at and beside Ir. In our tests it moved some heavy elements' by next to nothing, and Bi's in Bi₂Se₃ by over half.", "The remaining notes are on the crystal's structure and ground state.", "r²SCAN puts the magnetic metals Cr, Fe and Co too low in energy beside many of their compounds, so one that has been made can seem unstable, most of all where that element is among its competing phases."], "values": {"sites": {"Ru": {"isomer_shift_mm_per_s": 0.38, "quadrupole_coupling_mm_per_s": 0.38, "Vzz_1e21_V_per_m2": 4.86, "asymmetry": 0.22, "Vzz_axis": "along b"}}}, "structure": {"cell": {"a": 6.733, "b": 8.526, "c": 6.774, "beta": 90.73}, "sites": [["La", "2m", 0.2847, 0, 0.6792], ["La", "2n", 0.2845, 0.5, 0.6775], ["La", "4o", 0.2068, 0.2451, 0.1718], ["Co", "1a", 0, 0, 0], ["Ru", "1b", 0, 0.5, 0], ["Ir", "2l", 0.5, 0.2487, 0.5]], "relaxed_in": "r²SCAN", "starting_structure": "a calculated one from the Alexandria database"}, "ground_state": {"method": "r²SCAN", "program": "dft", "energy_above_hull_meV_per_atom": 47, "magnetic_order": "none"}, "notes_on_the_results": {"notes": ["By Löwdin's projections, Ru's d orbitals hold 7.58 electrons, and dxy + dx²−y² − (dxz + dyz)/2 − dz² is −0.01, with z along the axis of Vzz. These counts move charge from anions to cations, so they compare only between sites with like neighbours, and to about 0.03 electron. A positive imbalance makes Vzz more positive, but uneven p orbitals, which aren't counted, often outweigh it."]}, "run_times": {"this_property": ["r²SCAN single point with electric field gradients, 2 runs (12 atoms): 20 s (240 k-points) and 45 s (490 k-points) on 16 vCPUs (AMD EPYC).", "r²SCAN single point (12 atoms, 240 k-points): 41 s on 16 vCPUs (AMD EPYC).", "Together these used 28 vCPU-minutes."]}}